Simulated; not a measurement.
{"formula": "YScNiCu", "space_group": "Amm2", "property": "orbital make-up of the electronic states", "method": {"name": "r²SCAN, with Löwdin's projections of the states", "program": "our DFT code", "known_error": "In our tests on 61 crystals, our DFT code and VASP agreed within 0.05 eV on a centre and 1 point on a share nine times in ten, but another choice of orbitals often changes a share by 10 to 60% of itself, and typically moves a centre by 0.1 eV, or by 0.3 for an early metal's d and 0.7 for a metal's p."}, "notes": ["Our DFT code projects the states on free atoms' orbitals, made orthogonal by Löwdin's method, and our own script averages over energy, so counts and shares are approximate.", "A shell's centre is the mean energy of the middle 80% of its filled states, over all its element's atoms, and its marks are the means around their 10% and 90% points. Its count includes its share of the bonds, so a formally empty shell has one too.", "Energies are from the Fermi level, and states are counted down to −12 eV, or −17 for Y 4d and Sc 3d. A shell may have gaps between its marks, so its centre is a mean and needn't be a level. Weight in a distant band can pull a mark far out, and the centre too.", "Densities of states are of both spins, and are converged to about 5%, except beside narrow peaks and in dips. Those at the Fermi level are averaged over about 0.1 eV, so beside a steep edge they take in its tail.", "The rest of the states lies in shells that aren't named, such as most elements' outer s, or in no orbital, as between the atoms. Most metals' empty p shells aren't projected on, so their neighbours' counts and shares take in part of that weight.", "The d shells of Y and Sc are wide enough to take in part of the neighbours' states, so their weight in the filled states and at the Fermi level can be too high."], "structure": {"cell": {"a": 4.284, "b": 3.581, "c": 9.829}, "sites": [["Y", "2a", 0, 0, 0], ["Sc", "2b", 0.5, 0, 0.2802], ["Ni", "2a", 0, 0, 0.719], ["Cu", "2b", 0.5, 0, 0.5761]], "relaxed_in": "r²SCAN", "starting_structure": "a calculated one from the Alexandria database"}, "values": {"filled_shells": {"Y 4d": {"electrons_per_atom": 2.3, "centre_eV": -2.08, "lower_mark_eV": -4.2, "upper_mark_eV": -0.3}, "Sc 3d": {"electrons_per_atom": 1.8, "centre_eV": -1.71, "lower_mark_eV": -3.9, "upper_mark_eV": -0.2}, "Ni 3d": {"electrons_per_atom": 8.9, "centre_eV": -1.84, "lower_mark_eV": -2.7, "upper_mark_eV": -1.2}, "Cu 3d": {"electrons_per_atom": 9.7, "centre_eV": -3.61, "lower_mark_eV": -3.9, "upper_mark_eV": -2.7}}, "states_at_the_fermi_level_per_eV_per_atom": 0.63, "mean_states_per_eV_per_atom_in_ranges_from_the_fermi_level": {"−1.5 to 0 eV": 0.7, "−0.3 to 0 eV": 0.66, "0 to 0.3 eV": 0.77, "0 to 1.5 eV": 1.03}, "shares_at_the_fermi_level_percent": {"Y 4d": 32, "Sc 3d": 31, "Ni 3d": 10, "Cu 3d": 2, "the rest": 25}, "states_at_the_fermi_level_per_eV_per_atom_of_its_element": {"Y 4d": 0.8, "Sc 3d": 0.78, "Ni 3d": 0.26, "Cu 3d": 0.063}}, "ground_state": {"method": "r²SCAN", "program": "our DFT code", "energy_above_hull_meV_per_atom": 56, "magnetic_order": "none"}, "notes_on_the_results": {"notes": ["Within 1.5 eV of the Fermi level the density of states, per eV and atom and averaged over about 0.1 eV, is highest (2.01) at the lower end of that range. Within 1.5 eV of the Fermi level it is lowest (0.51) at −1.05 eV."]}, "run_times": {"this_property": ["Our DFT code, r²SCAN single point with density of states (4 atoms, 968 k-points, 6,000-point k-mesh for the density of states): 26 s on 16 vCPUs (AMD EPYC)."]}}